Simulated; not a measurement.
{"formula": "UFe2Si2", "space_group": "I4/mmm", "property": "surface energy and work function", "of": {"face": "(0 0 1)", "terminations": ["U, with Si at 1.18 Å beneath it as cut", "Si, with 2 Fe at 1.31 Å beneath it as cut"]}, "method": {"name": "r²SCAN on a slab", "program": "dft", "known_error": "In our r²SCAN tests on four faces of Fe and Ni, work functions were 0.25 to 1.0 eV too low, and Fe's mean surface energy matched measurement; other magnets' are untested."}, "notes": ["The slab was started in the crystal's magnetic order, and no other was tried at the face.", "Its f electrons can settle in other orbitals than the crystal's, which isn't checked directly. In our tests that moved a metal's surface energy by about 0.1 J/m², and made an oxide's far too high.", "The surface stress is rough: in our test on one face of a metal, it went from 0.8 to 1.9 N/m with the mesh and the thickness.", "The moments are sizes, for each element's outermost atoms, however deep those lie. Each is within a sphere whose radius is about 0.4 of its atom's shortest bond, so a change in that bond at the face changes the value by that alone.", "The cut breaks 25.5 U–Fe (3.18 Å), 25.5 U–Si (3.04 Å) and 6.4 Si–Si (2.35 Å) bonds per nm², for the two new faces together.", "The slab's two sides differ, so its energy and stress are their means, and any pair of numbers is in the order of the terminations.", "The slab is bare and stoichiometric. A learned potential (PET-OMat) chose its cut and starting positions, from which r²SCAN relaxed it, with its middle held. A reconstruction may have been missed, and no other thickness was tried.", "The values leave out spin–orbit coupling.", "The remaining notes are on the crystal's structure and ground state.", "A partly filled 5f shell has several states in r²SCAN, and a calculation can end in one that is up to 0.1 eV per atom above the lowest, with another gap and another ranking of the magnetic orders. In our tests, r²SCAN's volumes for metals with moments on uranium ran from 4% too small to 7% too large.", "DFT can miss strong correlation in the 5f bands of uranium, so the real states at the Fermi level may be quite different.", "r²SCAN can give a metal moments that are too large, or that the real one lacks, and can choose the wrong order."], "caution": "The crystal's structure or ground state is in some doubt; see the notes after the results.", "structure": {"cell": {"a": 3.963, "c": 9.95}, "sites": [["U", "2a", 0, 0, 0], ["Fe", "4d", 0, 0.5, 0.25], ["Si", "4e", 0, 0, 0.3818]], "relaxed_in": "r²SCAN", "starting_structure": "a calculated one from the Materials Project", "slab": {"atoms": 15, "thickness_A": 14.9, "surface_cell": {"a": 3.96, "b": 3.96, "gamma": 90.0}}}, "values": {"mean_surface_energy_J_per_m2": 1.98, "work_function_eV": [2.23, 4.74], "mean_tensile_surface_stress_averaged_over_directions_N_per_m": -1.3, "outer_atoms_move_out_from_slab_middle_A": [{"U": -0.63}, {"Si": -0.25}], "moment_within_spheres_of_topmost_atoms_μB": [{"U": 2.17, "Fe": 1.8}, {"U": 2.19, "Fe": 2.06}], "their_moment_within_spheres_in_the_crystal_μB": [{"U": 2.26, "Fe": 2.53}, {"U": 2.26, "Fe": 2.53}]}, "ground_state": {"method": "r²SCAN", "program": "dft", "energy_above_hull_meV_per_atom": 0, "magnetic_order": "ferrimagnetic"}, "notes_on_the_results": {"notes": ["Another cut of this face gives 1.95 J/m².", "The remaining notes are on the crystal's structure and ground state.", "The ground state's moments on uranium are the spins alone, without the orbital moments that spin–orbit coupling brings. The real moments on uranium, and their order, may be quite different, and in many such metals they vanish."]}, "run_times": {"this_property": ["The learned potential PET-OMat, first guess at the structure, which DFT may not use (5 atoms): 8 s on 4 vCPUs (AMD EPYC).", "The learned potential PET-OMat, screening and relaxations of candidate slabs, 3 runs (at most 96 atoms): from 28 s (1 face) to 5.7 min (13 faces) on 16 vCPUs, summing to 6.6 min.", "r²SCAN relaxation in a fixed cell, 5 runs (spin-polarised, cell with vacuum): from 39 s (15 atoms, 100 k-points, 6 steps) to 3.5 min (25 atoms, 50 k-points, 11 steps) on 16 vCPUs (AMD EPYC), summing to 13 min.", "r²SCAN single point, 9 runs (spin-polarised): from 12 s (5 atoms, 14×14×14 k-mesh) to 3.9 min (30 atoms, 98 k-points, cell with vacuum) on 16 vCPUs (AMD EPYC), summing to 13 min.", "r²SCAN single point (5 atoms, 2,548 k-points, spin-polarised): 2.6 min on 4 vCPUs (AMD EPYC).", "Together these used 8.8 vCPU-hours.", "These runs were for 5 cuts of its faces together."]}}